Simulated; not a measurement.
{"property": "capture of carriers at a defect's level", "host": "monoclinic HfO₂", "formula": "HfO2", "space_group": "P2_1/c", "defect": "In on a site of Hf next to Sc on a site of Hf", "symbol": "In_Hf–Sc_Hf", "level": "(-1/-2)", "method": "Every value is calculated by DFT, and not measured, in our plane-wave PAW DFT code. Each is under its method's name: the screened hybrid HSE06; DD-r²SCAN, which is r²SCAN with a share of 1/ε∞ = 0.22 of unscreened exact exchange; the middle-range hybrid HISS; or plain r²SCAN, whose gap is too narrow. The cell has 144 sites, on r²SCAN's lattice, with one mean-value k-point and smooth cutoffs centred on 510 eV (HSE06 and HISS) and 540 eV (DD-r²SCAN and r²SCAN). Each charge's start came from a search of many sites, shapes and spins in r²SCAN and HSE06, on an earlier build. HSE06 relaxed those starts. To find two states that a downhill path joins, one charge's structure is then given the other charge and relaxed. Each method relaxed both states at those spins, and followed each along the line through the minima, with closed shells kept unpolarised. Lower electronic states were searched for at both minima's structures, and not at the other points. The points take a looser SCF tolerance than the default, which moved a test's energy by under 0.2 meV. Where the carrier leaves its orbital on the defect, the difference of the two curves is extended as a straight line. Levels have Kumagai and Oba's correction (Phys. Rev. B 89, 195205), and count from that method's own band edges. The ions beyond the cell are added, as a second vibration that a point charge displaces, to the relaxation energies, Huang–Rhys factors, light, barriers and cross-sections. Cross-sections follow Alkauskas, Yan and Van de Walle (Phys. Rev. B 90, 075202), on each method's anharmonic curves. All take HSE06's electron–phonon coupling with the bands within 26 meV of the edge, uncorrected for the cell's charge, and a point charge's Sommerfeld factor at HSE06's harmonic mean mass. That analysis is by our own code. There is no spin–orbit coupling, dispersion term, vibrational entropy or narrowing of the gap by vibrations.", "lab_check": {"result": "This kind missed most of the marks that were set before it was compared with measurements. Only its levels passed. The figures are HSE06's, mostly for Si, Ge and GaN, and no gate oxide or silicon nitride was checked.", "levels": "Passed in HSE06 and DD-r²SCAN, and missed in the other two. 55 of 57 were found, and missed by 0.13 eV on average (10% of the gap), and by up to 0.67. DD-r²SCAN's missed by 0.13, HISS's by 0.18 and r²SCAN's by 0.28. Differences within a host missed by 0.14 eV, which is 90% of their mean size, though those over 0.2 eV had the right sign in 93% of pairs. The only three in oxides (Ga₂O₃ and ZnO) were all about 0.4 eV too shallow (34 to 71% of their depth). HSE06's gaps of GaN and AlN are 8% too narrow, and the other hybrids' 5 to 16% too wide. Oxides' gaps may be further off.", "relaxation_energies": "Missed. 20 were too large by 0.17 eV on average (53% of the measured mean), as an offset and not a factor, and the other hybrids' were larger still. In GaN about 0.07 eV of that comes from how the measured ones are defined. Changes within a host were good to 28%, and those over 0.1 eV had the right sign in 96% of pairs. Ten phonon energies were 37% too low, largely as they leave out the ions beyond the cell.", "light": "Missed. All 16 energies were too low, by 0.45 eV on average (17%; DD-r²SCAN's missed by 12% and HISS's by 11%) and by up to 1.3 in ZnO, though changes over 0.2 eV within a host all had the right sign. Ten widths in GaN were within 11% on average, but their order was unreliable.", "cross_sections": "Missed badly. 30 of 44 got a value. The 16 that release under three times their relaxation energy were off by a median factor of 10, and by up to 10⁵. The other 14 were off by a median factor of about 6,000, and by up to 10¹⁰ or more, nearly all too low, as were all 7 at attractive centres.", "barriers": "Missed. The cross-sections' own had a value for only 11, which missed by 0.02 eV on average, or as much as their size. Of the 16 classical barriers on the curves, 8 were under 0.1 eV, and the rest were 0.12 to 2.3 eV. So a high barrier or a small cross-section here doesn't show that the real capture is slow."}, "known_error": "A random sample, of 69 levels of 25 defects, was repeated in HSE06 in a cell about twice as large, at one k-point. In gaps over 2 eV the levels moved by 0.3% of the gap on average, the relaxation energies by 1.5% of their mean and the barriers by 5% of theirs. In narrower gaps those were 1.3%, 7% and 27%, the last mostly in a few cases. Cross-sections typically moved under twofold, but at worst by over 10⁵ (in Ge). By the later, fuller set of those repeats, about one in nine distances between the minima, and one in seven Huang–Rhys factors, moved by 10% or more. Searching 26 crossings in all coordinates changed their barriers by about 20% of their mean, and lowered 5 by over 0.1 eV. In a small cell, VASP's HSE06 repeated 172 sums of the two relaxation energies to 0.3% of their mean in the wider gaps, and to 0.5% in the narrower. In one more it ended in another electronic state, and was 55% higher. A barrier that rests on an extended curve is rough. Searching 61 defects again, with three times the random moves, found a lower state at 7 of their 183 stable charges (4%).", "definitions": "Q is the mass-weighted distance along the straight line from the higher charge's minimum (x = 0) to the lower's (x = 1). A charge's relaxation energy is its energy at the other's structure above its own minimum. Its phonon energy is from the cell's curvature along Q about that minimum, and its Huang–Rhys factor counts the phonons in its relaxation. A barrier on the curves is the least classical energy at which the two states meet, with the carrier at its band's edge. Tunnelling or a crossing off the line can make a real activation energy far lower, and a repulsive centre's field adds to it. Marcus's is (released − λ)²/4λ, for the mean relaxation energy λ, where the two are within twofold. A capture is inverted if it releases more than the final charge's relaxation energy. Light's energies are vertical ones, between the level and that band's edge. They're given where they lie in the gap and both charges keep the carrier on the defect, and don't show that it glows. A width is at half height, for a Gaussian. It takes one vibration along the line for all those in the cell, and so is narrower than they would give wherever soft and stiff ones both take part. A cross-section is for direct capture by many phonons alone, into one final structure, and is the coefficient over √(3kT/m), with the density-of-states mass. It leaves out capture through excited or hydrogen-like states, other vibrations, Auger capture and light, so a real one can be far larger. The carrier is taken to be in its band, though many oxides trap holes by themselves. A host's atom between the sites, with an empty site beside it, has sometimes just swung aside by about 1 Å, with its bonds whole. A small v is a vacancy.", "notes_with_values_in_HSE06_unless_they_name_another_method": ["In this host HSE06 traps a hole with no defect, about 0.11 eV from its band's edge. So a defect binds one only by as much as its level is deeper than that.", "Some of these results are doubtful; see the notes after them."], "band_gap_eV": {"HSE06": 5.72, "DD-r²SCAN": 6.58, "HISS": 6.58, "r²SCAN": 4.59}, "level_above_valence_band_eV": {"HSE06": 1.03, "DD-r²SCAN": 1.54, "HISS": 1.62, "r²SCAN": 0.38}, "distance_between_the_minima_u½Å": {"HSE06": 2.98, "DD-r²SCAN": 3.22, "HISS": 3.28, "r²SCAN": 2.52}, "longest_move_of_an_atom_Å": {"HSE06": 0.26, "DD-r²SCAN": 0.18, "HISS": 0.19, "r²SCAN": 0.23}, "part_of_each_relaxation_energy_from_ions_beyond_the_cell_eV": 0.28, "states": [{"charge": -1, "net_spin_μB": 1, "structure_in_HSE06": "One In lies on a 7-fold site of Hf, with 7 O at 2.09 to 2.41 Å. One Sc lies on a 7-fold site of Hf, with 7 O at 2.08 to 2.26 Å. Those two atoms are 3.54 Å apart.", "relaxation_is_a_rough_one_from_an_extended_curve_in": "HSE06, DD-r²SCAN and r²SCAN", "relaxation_energy_eV": {"HSE06": 1.04, "DD-r²SCAN": 1.24, "HISS": 1.39, "r²SCAN": 0.84}, "phonon_energy_meV": {"HSE06": 30, "DD-r²SCAN": 29, "HISS": 30, "r²SCAN": 23}, "Huang_Rhys_factor": {"HSE06": 29.0, "DD-r²SCAN": 37.0, "HISS": 40.0, "r²SCAN": 28.0}}, {"charge": -2, "net_spin_μB": 0, "structure_in_HSE06": "One In lies on a 7-fold site of Hf, with 7 O at 2.11 to 2.41 Å. One Sc lies on a 7-fold site of Hf, with 7 O at 2.02 to 2.30 Å. Those two atoms are 3.40 Å apart.", "relaxation_energy_eV": {"HSE06": 1.45, "DD-r²SCAN": 1.38, "HISS": 1.46, "r²SCAN": 1.06}, "phonon_energy_meV": {"HSE06": 33, "DD-r²SCAN": 31, "HISS": 32, "r²SCAN": 32}, "Huang_Rhys_factor": {"HSE06": 39.0, "DD-r²SCAN": 39.0, "HISS": 41.0, "r²SCAN": 28.0}}], "electron_capture": {"reaction": "In_Hf–Sc_Hf(-1) + e⁻ → In_Hf–Sc_Hf(-2)", "centre": "repulsive", "energy_released_eV": {"HSE06": 4.69, "DD-r²SCAN": 5.04, "HISS": 4.96, "r²SCAN": 4.21}, "barrier_on_the_curves_eV": {"DD-r²SCAN": "over 2.5"}, "Marcus's_barrier_eV": {"HSE06": 2.38, "DD-r²SCAN": "over 2.5", "HISS": 2.19, "r²SCAN": "over 2.5"}, "emitted_light_eV": {"HSE06": 3.24, "DD-r²SCAN": 3.66, "HISS": 3.49, "r²SCAN": 3.15}, "its_width_at_0_K_eV": {"HSE06": 0.61, "DD-r²SCAN": 0.55, "HISS": 0.56, "r²SCAN": 0.57}, "absorbed_light_that_frees_the_carrier_eV": {"HISS": 6.34}, "doubts_on_the_cross_section": "In HSE06 the capture releases over three times its relaxation energy, where one vibration gives far too little, and other routes usually take over. The coupling along the line is very weak, as it is where symmetry forbids it, so other vibrations, or a band just past the edge, may carry the capture.", "direct_multiphonon_cross_section_at_300_K_cm²": {"HSE06": "under 1e-24", "DD-r²SCAN": "under 1e-24", "HISS": "under 1e-24", "r²SCAN": "under 1e-24"}, "in_HSE06": {"coupling_eV_per_u½Å": 0.0017, "coupling_taken_at": "In_Hf–Sc_Hf(-1)", "Sommerfeld_factor_at_300_K": 0.009}}, "hole_capture": {"reaction": "In_Hf–Sc_Hf(-2) + h⁺ → In_Hf–Sc_Hf(-1)", "centre": "attractive", "energy_released_eV": {"HSE06": 1.03, "DD-r²SCAN": 1.54, "HISS": 1.62, "r²SCAN": 0.38}, "barrier_rests_on_an_extended_curve_in": "HSE06, DD-r²SCAN, HISS and r²SCAN", "barrier_on_the_curves_eV": {"HSE06": 0.0, "DD-r²SCAN": 0.02, "HISS": 0.01, "r²SCAN": 0.07}, "Marcus's_barrier_eV": {"HSE06": 0.01, "DD-r²SCAN": 0.01, "HISS": 0.01, "r²SCAN": 0.09}, "emitted_light_eV": {"HISS": 0.23}, "absorbed_light_that_frees_the_carrier_eV": {"HSE06": 2.48, "DD-r²SCAN": 2.92, "HISS": 3.08, "r²SCAN": 1.44}, "doubts_on_the_cross_section": "A value over 1.4e-14 cm² passes what s-wave scattering allows at 300 K, so it only shows that the capture is very fast.", "direct_multiphonon_cross_section_at_300_K_cm²": {"HSE06": 4.1e-12, "DD-r²SCAN": 2.6e-12, "HISS": 3.2e-12, "r²SCAN": 2.3e-13}, "its_range_among_the_hybrids_in_decades": 0.2, "in_HSE06": {"coupling_eV_per_u½Å": 0.061, "coupling_taken_at": "In_Hf–Sc_Hf(-1)", "Sommerfeld_factor_at_300_K": 30.0, "coefficient_at_300_K_cm³_per_s": 2.7e-05, "cross_section_cm²": {"150 K": 9.3e-12, "450 K": 2.4e-12}, "its_activation_energy_near_300_K_eV": -0.03}}, "agreement_between_methods": {"the_level_lies": {"in the gap's lower half": "HSE06, DD-r²SCAN, HISS and r²SCAN"}, "the_lower_barrier_on_the_curves_is": {"the hole's": "HSE06, DD-r²SCAN, HISS and r²SCAN"}, "the_electron's_capture_is": {"inverted": "HSE06, DD-r²SCAN, HISS and r²SCAN"}, "the_hole's_capture_is": {"not inverted": "HSE06 and r²SCAN", "inverted": "DD-r²SCAN and HISS"}, "range_of_λ_among_the_hybrids_as_percent_of_its_mean": 13}, "atoms_in_HSE06": {"orbital_that_takes_the_carrier": "By Löwdin's projections at x = 0.5 and one k-point, which can make like atoms differ, it has 55% on O2 (mostly p) and 18% on O7 (mostly p), and 2% on the half of the atoms that is furthest from the defect.", "bonds_and_near_distances_that_change_most_Å_from_-1_to_-2": ["O2–O7 2.39 → 2.77", "O2–In1 2.408 → 2.180", "O8–Sc1 2.181 → 2.300", "Hf1–O2 2.099 → 1.985", "Hf1–O14 2.128 → 2.223", "Hf1–O15 2.179 → 2.274", "O2–Sc1 2.088 → 2.016"], "columns": "atom | place at x = 0, in Å from the defect's middle | move to x = 1, in Å | moments at x = 0 and 1, in μB | Bader charges likewise", "nearest_atoms": ["In1 | 0.24 -1.16 -1.31 | 0.03 0.04 0.05 | 0.01 0.00 | 2.04 2.04", "Sc1 | -0.24 1.16 1.31 | 0.08 -0.10 0.00 | 0.00 0.00 | 2.18 2.17", "O1 | 1.53 2.22 1.62 | 0.04 -0.05 -0.01 | 0.00 0.00 | -1.35 -1.36", "O2 | 1.07 -0.39 0.81 | -0.05 -0.06 -0.14 | 0.66 0.00 | -0.92 -1.34", "O3 | 2.03 -2.17 -0.94 | 0.03 -0.03 -0.07 | 0.03 0.00 | -1.33 -1.34", "O4 | 1.41 0.45 -1.99 | 0.02 0.01 -0.06 | 0.02 0.00 | -1.33 -1.34", "O5 | -0.86 2.58 -0.13 | 0.02 -0.03 0.00 | 0.00 0.00 | -1.41 -1.41", "O6 | -0.44 -2.60 -2.75 | 0.01 0.02 0.01 | 0.00 0.00 | -1.38 -1.39", "O7 | 0.65 0.28 3.06 | -0.10 0.15 0.19 | 0.20 0.00 | -1.25 -1.35", "O8 | -1.29 2.64 2.52 | 0.00 0.01 0.00 | 0.00 0.00 | -1.41 -1.40", "O9 | -1.31 0.02 -0.31 | -0.08 -0.01 -0.01 | 0.01 0.00 | -1.39 -1.39", "O10 | -1.78 -0.05 2.33 | 0.01 -0.02 0.00 | 0.00 0.00 | -1.41 -1.41", "O11 | -0.86 -2.69 -0.08 | -0.01 -0.01 0.00 | 0.00 0.00 | -1.39 -1.39", "O12 | -0.94 -0.01 -3.01 | 0.00 0.01 -0.01 | 0.00 0.00 | -1.40 -1.40", "Hf1 | 2.80 -1.57 0.90 | -0.12 0.06 -0.03 | 0.01 0.00 | 2.76 2.75", "O13 | 1.55 -3.03 1.61 | 0.00 -0.04 -0.02 | 0.01 0.00 | -1.36 -1.37", "O14 | 4.33 -2.66 -0.09 | 0.00 0.01 -0.01 | 0.00 0.00 | -1.41 -1.41", "O15 | 3.87 -2.58 2.51 | -0.02 0.01 0.00 | 0.00 0.00 | -1.41 -1.41"]}, "curves_in_HSE06": {"columns": "x | Q in u½Å | the cell's energy in eV above its own minimum, of In_Hf–Sc_Hf(-1) | of In_Hf–Sc_Hf(-2). Brackets mark a point that the curve leaves out, as one charge's electrons are changing their state there or before it, and a dash one that wasn't obtained.", "points": ["-1.51 | -4.49 | 2.626 | 7.703", "-1.14 | -3.40 | 1.422 | 5.559", "-0.77 | -2.30 | 0.619 | 3.753", "-0.40 | -1.19 | 0.158 | 2.312", "0.00 | 0.00 | 0.000 | 1.170", "0.25 | 0.75 | 0.056 | 0.657", "0.50 | 1.49 | 0.213 | 0.292", "0.75 | 2.24 | 0.440 | 0.073", "1.00 | 2.98 | (0.644) | 0.000", "1.35 | 4.02 | (0.848) | 0.143", "1.71 | 5.10 | – | 0.608", "2.06 | 6.16 | – | 1.414", "2.43 | 7.24 | – | 2.622"]}, "host_crystal": {"primitive_cell_Å": ["5.1136 0.0000 -0.0068", "0.0000 5.1816 0.0000", "-0.8647 0.0000 5.2237"], "supercell_matrix": [[-1, 2, -1], [1, 2, 1], [2, -1, -1]], "nearest_image_Å": 12.4, "means_over_directions_in_r²SCAN": {"optical_permittivity": 4.55, "static_permittivity": 17.6, "mean_longitudinal_optical_phonon_meV": 83}, "masses_of_one_band_and_valley_in_HSE06": {"electron": {"density_of_states": 1.6, "harmonic_mean": 1.3}, "hole": {"density_of_states": 3.1, "harmonic_mean": 2.7}}}, "notes_on_the_results": {"notes_with_values_in_HSE06_unless_they_name_another_method": ["The search for starts, in HSE06 or r²SCAN, met a state well under its own lowest In_Hf–Sc_Hf(-1), at this charge or another, in which the host had rearranged further or another defect had formed. That state wasn't taken as a start.", "This In_Hf–Sc_Hf(-2) lies 0.09 eV above the lowest that was found at that charge, and so is metastable. The level between the two charges' lowest states is at 0.94 eV from the valence band's edge.", "In the search for starts this pair at -2 lay above its separated parts at every Fermi level, so there it isn't bound, and would last only while they can't move."]}, "run_times": ["HSE06 relaxation and search for lower electronic states in our DFT code, 4 runs (144 atoms): 33 to 63 s each on one H100.", "HSE06 in our DFT code: both charges' relaxations, the points of both curves, and the searches for lower electronic states (144 atoms): 264 s on one H100.", "HSE06 relaxation of the perfect supercell, and band edges in the primitive cell, in our DFT code (144 atoms): 19 s on one H200.", "HSE06 electron–phonon couplings with the band edges in our DFT code (144 atoms): 188 s on one H100.", "DD-r²SCAN in our DFT code: both charges' relaxations, the points of both curves, and the searches for lower electronic states (144 atoms): 378 s on one H100.", "DD-r²SCAN relaxation of the perfect supercell, and band edges in the primitive cell, in our DFT code (144 atoms): 17 s on one H200.", "HISS in our DFT code: both charges' relaxations, the points of both curves, and the searches for lower electronic states (144 atoms): 393 s on one H100.", "HISS relaxation of the perfect supercell, and band edges in the primitive cell, in our DFT code (144 atoms): 49 s on one H200.", "r²SCAN in our DFT code: both charges' relaxations, the points of both curves, and the searches for lower electronic states (144 atoms): 1,315 s on 32 vCPUs (Intel Xeon 6975P-C).", "r²SCAN relaxation of the perfect supercell, and band edges in the primitive cell, in our DFT code (144 atoms): 20 s on 32 vCPUs (AMD EPYC)."]}